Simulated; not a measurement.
{"formula": "Au7Sb3", "space_group": "Immm", "property": "Bader charges", "method": {"name": "r²SCAN, with Bader's analysis of the density", "program": "our DFT code", "known_error": "In our tests on over 100 crystals, our DFT code's and VASP's mean charges of an element differed by 0.01 e in the median, and by about 0.3 e at most, in perchlorates, where our DFT code's match a calculation with all the electrons."}, "notes": ["Sites are numbered by element in the order of the structure's list, and are given only where an element's atoms differ by 0.05 e or more.", "A Bader charge is not an oxidation state: in a salt it's usually smaller, and in an alloy it also counts how the atoms share the space.", "Our own script averages the atoms' charges, and gives any maximum of the density on a bond between two like atoms of a non-metal or metalloid to those atoms.", "Electrons between the atoms, as in an electride, count as an atom's unless the density has a maximum there.", "The values leave out spin–orbit coupling."], "caution": "The crystal's structure or ground state is in some doubt; see the notes after the results.", "values": {"mean_charges_e": {"Au": -0.29, "Sb": 0.68}, "charges_of_unlike_sites_e": {"Au1": -0.27, "Au2": -0.24, "Au3": -0.25, "Au4": -0.39}, "mean_basin_volumes_Å3": {"Au": 22.1, "Sb": 21.2}}, "structure": {"cell": {"a": 3.948, "b": 5.559, "c": 19.887}, "sites": [["Au", "2a", 0, 0, 0], ["Au", "4i", 0, 0, 0.4011], ["Au", "4j", 0.5, 0, 0.0988], ["Au", "4j", 0.5, 0, 0.3022], ["Sb", "2d", 0.5, 0, 0.5], ["Sb", "4i", 0, 0, 0.1961]], "relaxed_in": "r²SCAN", "starting_structure": "a calculated one from the Alexandria database"}, "ground_state": {"method": "r²SCAN", "program": "our DFT code", "energy_above_hull_meV_per_atom": 56, "magnetic_order": "none"}, "notes_on_the_results": {"notes": ["The remaining notes are on the crystal's structure and ground state.", "The crystal's relaxation moved far from the starting structure.", "The crystal's relaxation began in space group C2/m with 10 atoms in the primitive cell, and ended within 0.03 Å of the higher symmetry of space group Immm."]}, "run_times": {"this_property": ["Our DFT code, r²SCAN single point with Bader charges (10 atoms, 405 k-points): 13 s on 16 vCPUs (AMD EPYC)."]}}